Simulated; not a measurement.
{"formula": "Sc6Co2Au", "space_group": "Immm", "property": "altermagnetism and spin splitting", "method": {"name": "r²SCAN", "program": "dft", "known_error": "Its classing of a given order agreed with a second analysis for all 137 antiferromagnets in our tests, so it is as sure as the calculated order and structure."}, "notes": ["The values leave out spin–orbit coupling.", "The remaining notes are on the crystal's structure and ground state.", "r²SCAN puts the magnetic metals Cr, Fe and Co too low in energy beside many of their compounds, so one that has been made can seem unstable, most of all where that element is among its competing phases."], "caution": "The crystal's structure or ground state is in some doubt; see the notes after the results.", "values": {"is_altermagnet": false, "largest_spin_moment_within_a_sphere_μB": 0.71}, "structure": {"cell": {"a": 8.786, "b": 8.673, "c": 9.163}, "sites": [["Sc", "8l", 0, 0.1921, 0.1719], ["Sc", "8m", 0.3025, 0, 0.2442], ["Sc", "8n", 0.3159, 0.2801, 0], ["Co", "4e", 0.1581, 0, 0], ["Co", "4i", 0, 0, 0.3818], ["Au", "2b", 0, 0.5, 0.5], ["Au", "2d", 0.5, 0, 0.5]], "relaxed_in": "r²SCAN", "starting_structure": "a calculated one from the Alexandria database"}, "ground_state": {"method": "r²SCAN", "program": "dft", "energy_above_hull_meV_per_atom": 43, "magnetic_order": "antiferromagnetic"}, "notes_on_the_results": {"notes": ["In the calculated order, spins are parallel out to 3.76 Å, and opposed in all of the Co1–Co2 pairs at 5.39 Å and in none at 5.83 Å. An element's sites are numbered as they come in the structure. The real crystal's pattern can be another.", "It isn't an altermagnet, since a translation takes one spin's atoms to the other's, which makes the two spins' bands the same at every k-point. None of the orders that were searched is one.", "The remaining notes are on the crystal's structure and ground state.", "DFT often gives a metal weak moments that the real one lacks, so this one's may not be real."]}}